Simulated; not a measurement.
{"formula": "InSb(P2O7)2", "space_group": "Pna2_1", "property": "Mössbauer parameters", "of": {"nucleus": "121Sb"}, "method": {"name": "r²SCAN", "program": "dft", "known_error": "In our tests its isomer shifts missed 16 measured ones by 0.5 mm/s on average, and its quadrupole couplings missed 83 measured ones of various elements, three of them Sb's, by 10% in the median."}, "notes": ["The parameters are for atoms at rest. Velocities are for the γ ray of 37.13 keV. The coupling is eQVzz, for the ground level's tabulated quadrupole moment Q of −543 mb (Stone, IAEA, INDC(NDS)-0833, 2021).", "The isomer shift is against InSb, from the density at the nucleus by a straight line that is fitted to the measured shifts of 16 sites. In our tests that line put InSb itself at +0.47 mm/s, and not at zero. How well it ranks similar crystals hasn't been tested.", "Spin–orbit coupling is left out, which can move the gradients at and beside In and Sb. In our tests it moved some heavy elements' by next to nothing, and Bi's in Bi₂Se₃ by over half.", "The remaining notes are on the crystal's structure and ground state.", "The gap in r²SCAN is typically 20 to 30% too narrow, by our tests."], "structure": {"cell": {"a": 7.955, "b": 16.154, "c": 7.999}, "sites": [["In", "4a", 0.0167, 0.1261, -0.0008], ["Sb", "4a", 0.0191, 0.3773, 0.5012], ["P", "4a", 0.0885, 0.5672, 0.6245], ["P", "4a", 0.0962, 0.8136, 0.897], ["P", "4a", 0.1064, 0.3294, 0.8858], ["P", "4a", 0.1252, 0.0753, 0.5965], ["O", "4a", 0.0053, 0.3216, 0.7183], ["O", "4a", 0.0206, 0.4101, 0.9675], ["O", "4a", 0.0194, 0.0042, 0.5418], ["O", "4a", 0.0346, 0.4244, 0.2741], ["O", "4a", 0.0547, 0.1586, 0.5108], ["O", "4a", 0.068, 0.2559, 0.9926], ["O", "4a", 0.0742, 0.7194, 0.8857], ["O", "4a", 0.1006, 0.855, 0.7317], ["O", "4a", 0.1279, 0.4746, 0.5991], ["O", "4a", 0.1428, 0.094, 0.7788], ["O", "4a", 0.1972, 0.567, 0.0174], ["O", "4a", 0.2126, 0.8519, 0.3611], ["O", "4a", 0.2433, 0.3297, 0.496], ["O", "4a", 0.2461, 0.6163, 0.637]], "relaxed_in": "r²SCAN", "starting_structure": "a calculated one from the Materials Project"}, "values": {"sites": {"Sb": {"isomer_shift_mm_per_s": 9.71, "quadrupole_coupling_mm_per_s": -1.52, "Vzz_1e21_V_per_m2": 3.47, "asymmetry": 0.29, "Vzz_axis": "at 63° to its shortest bond (to O)"}}}, "ground_state": {"method": "r²SCAN", "program": "dft", "energy_above_hull_meV_per_atom": 0, "magnetic_order": "none"}, "notes_on_the_results": {"notes": ["By Löwdin's projections, Sb's valence shell holds 0.91 s and 1.65 p electrons, of which the p orbital along the axis of Vzz holds 0.54 electrons, and the two across it 0.55 each on average. These counts move charge from anions to cations, so they compare only between sites with like neighbours, and to about 0.03 electron. In our tests an imbalance of under 0.2 electron followed the gradient poorly. In a few test crystals an s electron was worth about −19 mm/s of shift, and a p electron +1."]}, "run_times": {"this_property": ["r²SCAN single point with electric field gradients (80 atoms, 48 k-points): 61 s on 16 vCPUs (AMD EPYC).", "r²SCAN single point (80 atoms, 48 k-points): 1.8 min on 16 vCPUs (AMD EPYC).", "Together these used 45 vCPU-minutes."]}}